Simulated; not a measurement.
{"formula": "La2AgAu4Al3", "space_group": "P-4m2", "property": "plasma frequency and Fermi velocity", "method": {"name": "r²SCAN", "program": "The DFT code and BoltzTraP2 26.3.1", "known_error": "In our tests on 28 metals, its plasma frequencies missed the measured ones by 13% in the median and were mostly too high, most of all in the magnets Fe and FeSn, at 1.7 and 2.6 times the measured."}, "notes": ["BoltzTraP2 interpolated the bands from 1560 irreducible k-points. The sums over the Fermi surface are at 300 K, without spin–orbit coupling. The plasma frequency is Drude's, unscreened. All electrons are taken to have one mean free path λ, which isn't calculated. Correlations that make electrons heavier are left out."], "values": {"plasma_frequency_eV": 4.2, "rms_fermi_velocity_1e5_m_per_s": 5.28, "resistivity_times_mean_free_path_1e-16_ohm_m2": 16.4, "lowest_plasma_frequency_eV": 2.88, "highest_plasma_frequency_eV": 4.72, "resistivity_times_mean_free_path_along_best_axis_1e-16_ohm_m2": 13.1, "resistivity_times_mean_free_path_along_worst_axis_1e-16_ohm_m2": 33.5}, "structure": {"cell": {"a": 4.499, "c": 10.531}, "sites": [["La", "2g", 0, 0.5, 0.249], ["Ag", "1a", 0, 0, 0], ["Au", "1c", 0.5, 0.5, 0.5], ["Au", "1d", 0, 0, 0.5], ["Au", "2g", 0, 0.5, 0.8589], ["Al", "1b", 0.5, 0.5, 0], ["Al", "2g", 0, 0.5, 0.6221]], "relaxed_in": "r²SCAN", "starting_structure": "a calculated one from the Alexandria database"}, "ground_state": {"method": "r²SCAN", "program": "dft", "energy_above_hull_meV_per_atom": 53, "magnetic_order": "none"}, "notes_on_the_results": {"notes": ["The plasma frequency is 4.72 eV in the ab plane and 2.88 along c, with a root mean square of 4.20. On their own k-mesh, these sums have 0.52 states per eV and atom at the Fermi level.", "The resistivity times λ is 13.1 × 10⁻¹⁶ Ω m² in the ab plane and 33.5 along c, with a harmonic mean of 16.4."]}, "run_times": {"this_property": ["r²SCAN single point with band energies (10 atoms, 216 k-points, bands at 50 k-points): 28 s on 4 vCPUs (AMD EPYC).", "r²SCAN single point with band energies, 9 runs (10 atoms, 216 k-points): from 13 s (bands at 105 k-points) to 46 s (bands at 780 k-points) on 16 vCPUs, summing to 4.5 min.", "BoltzTraP2, band interpolation and Boltzmann transport, 5 runs (10 atoms, 8 bands): from 4 s (105 irreducible k-points) to 22 s (1,560 irreducible k-points) on 4 vCPUs (AMD EPYC), summing to 46 s.", "Together these used 77 vCPU-minutes."]}}